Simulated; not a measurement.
{"formula": "Ba4Ir3O10", "space_group": "Cmce", "property": "surface energy and work function", "of": {"face": "(0 0 1)", "termination": "half a plane of O, with O at 1.18 Å beneath it as cut"}, "method": {"name": "r²SCAN on a slab", "program": "dft", "known_error": "In our r²SCAN tests on four faces of Fe and Ni, work functions were 0.25 to 1.0 eV too low, and Fe's mean surface energy matched measurement; other magnets' are untested."}, "notes": ["The slab was started in the crystal's magnetic order, and no other was tried at the face.", "The surface stress is rough: in our test on one face of a metal, it went from 0.8 to 1.9 N/m with the mesh and the thickness.", "The cut leaves half of one plane on each side, and a face that ends in a whole plane can have very different values.", "The cut breaks 20.9 Ba–O (2.81 to 3.01 Å) and 5.2 Ir–O (1.98 Å) bonds per nm², for the two new faces together.", "The slab is bare and stoichiometric. A learned potential (PET-OMat) chose its cut and starting positions, from which r²SCAN relaxed it, with its middle held. A reconstruction may have been missed, and no other thickness was tried.", "The values leave out spin–orbit coupling.", "The remaining notes are on the crystal's structure and ground state.", "Without a U, r²SCAN can turn an insulating oxide or halide with moments into a metal.", "r²SCAN can give a metal moments that are too large, or that the real one lacks, and can choose the wrong order."], "caution": "Some of these results are doubtful; see the notes after them.", "values": {"surface_energy_J_per_m2": 0.93, "work_function_eV": null, "tensile_surface_stress_averaged_over_directions_N_per_m": 0.8, "outer_atoms_move_out_from_slab_middle_A": {"O": -0.28}}, "structure": {"cell": {"a": 5.775, "b": 13.263, "c": 13.262}, "sites": [["Ba", "8f", 0, 0.0393, 0.3606], ["Ba", "8f", 0, 0.2425, 0.1196], ["Ir", "4a", 0, 0, 0], ["Ir", "8f", 0, 0.121, 0.8514], ["O", "8e", 0.25, 0.3925, 0.25], ["O", "8f", 0, 0.0392, 0.1484], ["O", "8f", 0, 0.2309, 0.3391], ["O", "16g", 0.2292, 0.1125, 0.9671]], "relaxed_in": "r²SCAN", "starting_structure": "a measured one from the Crystallography Open Database", "slab": {"atoms": 34, "thickness_A": 13.3, "surface_cell": {"a": 5.78, "b": 7.23, "gamma": 66.5}}}, "ground_state": {"method": "r²SCAN", "program": "dft", "energy_above_hull_meV_per_atom": 0, "magnetic_order": "ferromagnetic", "kind_of_order_is_decided_in_this_method": false}, "notes_on_the_results": {"notes": ["The crystal has next to no gap, but the slab has one of 0.35 eV, and its Fermi level is taken at the middle of that. So its levels are unreliable, and aren't given as values.", "The remaining notes are on the crystal's structure and ground state.", "The magnetic order is undecided, since the lowest states are too close to rank with confidence.", "Spin–orbit coupling takes the ground state's density of states at the Fermi level from 0.07 to 0.32 per eV per atom.", "Spin–orbit coupling takes the ground state's largest spin moment from 0.21 to 0.11 μB."]}, "run_times": {"this_property": ["The learned potential PET-OMat, first guess at the structure, which DFT may not use (34 atoms): 9 s on 4 vCPUs (AMD EPYC).", "The learned potential PET-OMat, screening and relaxations of candidate slabs, 4 runs: from 2.0 min (at most 96 atoms, 1 face) to 12 min (at most 200 atoms, 12 faces) on 16 vCPUs, summing to 20 min.", "r²SCAN relaxation in a fixed cell, 3 runs (spin-polarised, cell with vacuum): from 14 min (68 atoms, 21 k-points, 5 steps) to 60 min (68 atoms, 21 k-points, 10 steps) on 16 vCPUs (AMD EPYC), summing to 87 min.", "r²SCAN relaxation in a fixed cell (68 atoms, 21 k-points, spin-polarised, cell with vacuum, 22 steps): 6.2 h on 32 vCPUs (AMD EPYC).", "r²SCAN single point, 5 runs (spin-polarised): from 5.3 min (34 atoms, 500 k-points) to 30 min (34 atoms, 440 k-points) on 16 vCPUs, summing to 68 min.", "r²SCAN single point, 2 runs (68 atoms, 40 k-points, spin-polarised, cell with vacuum): 17 to 20 min each on 32 vCPUs (AMD EPYC).", "r²SCAN single point with band energies (34 atoms, 80 k-points, bands at 29 k-points, spin-polarised, cell with vacuum): 6.1 min on 16 vCPUs (AMD EPYC).", "r²SCAN relaxation in a fixed cell, with its SCF unconverged (68 atoms, 21 k-points, spin-polarised, cell with vacuum, 13 steps): 3.6 h on 16 vCPUs (AMD EPYC).", "Together these used 326 vCPU-hours.", "These runs were for 4 cuts of its faces together."]}}